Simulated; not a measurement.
{"property": "formation energy and charge levels of a defect in a 2D semiconductor or insulator", "host": "monolayer WS₂ (2H) under 4% biaxial tension", "formula": "WS2", "defect": "an interstitial of C inside the layer", "symbol": "C_i", "series": ["Interstitials in monolayer WS₂ under 4% biaxial tension, with what is put in changing", "C_i in monolayer WS₂, with the biaxial strain changing"], "method": "Plane-wave PAW DFT in our DFT code, on a free-standing monolayer that repeats only in its plane, with no symmetry and no vibrations. r²SCAN+rVV10 made 95 rough relaxations in a cell of 48 sites at one k-point, from different sites, remade bonds, random moves and net spins, and from the lowest neutral shapes among 120 relaxations in a learned potential. The search had no starts from the learned potential PET-MAD. In 3,051 other cases its starts gave a neutral form over 0.1 eV (4% of a typical gap) below the other first starts' in 1.0%, and such a form of another defect in 2.4%. That test covered only neutral states. r²SCAN+rVV10 relaxed the lowest few at each charge in the main cell of 108 sites at Γ, and HSE06, which has no dispersion here, relaxed the lowest few of those, and each charge's shape at the next. r²SCAN+rVV10 also tried HSE06's lowest. rev-vdW-DF2 relaxed only r²SCAN+rVV10's lowest, or failing that HSE06's. Each of these three functionals has its own lattice, which is strained and held. Forces were brought under 0.025 eV/Å. The charges from −2 to +2 were tried. The screened hybrid is a single point on HSE06's structure. It is r²SCAN with a share of exact exchange that follows the sheet's calculated screening, from 6% at short range to 100% at long range. Spin–orbit coupling is only in the values that name it, which are single points with any moment along the normal. Each listed charge's lowest state in the main cell was tested by our DFT code's search for lower electronic states. A charged cell is corrected to a lone defect by our own form of the dielectric-slab correction (after Komsa and others, Phys. Rev. X 4, 031044), with r²SCAN+rVV10's static polarisabilities and the far atoms' potentials.", "lab_check_and_known_error": "This kind missed its lab check for levels, sites and ionisation energies, and passed it for the type of doping. The levels were measured by tunnelling in Mo and W dichalcogenides on substrates, while these sheets are free, and are themselves uncertain by 0.1 to 0.35 eV. With spin–orbit shifts added, HSE06's one-electron levels missed 21 measured depths by 0.30 eV on average (14% of the gap, against a mark of 10%), mostly by being shallower, and ordered 87% of clearly different pairs rightly. Its charge transition levels missed 12 by 0.29 eV (15%), the screened hybrid's by 0.27 (14%), and both ordered only 55% rightly. HSE06 had the measured type of doping in 24 of 26 cases, and the site, shape or spin in 10 of 14, some of them measured on thicker crystals, and two hosts' ionisation energies missed by 3% on average. Before doubtful measurements were set aside those were 25 of 29, 10 of 15 and, for three hosts, 6%. No formation energy was checked against a measurement. In r²SCAN+rVV10, and mostly in Mo and W dichalcogenides, a cell about twice as large moved formation energies and levels by 0.02 eV on average (under 1% of the mean energy or gap), though a shallow carrier's can move by 0.2. In that functional VASP repeated 49 formation energies to 0.02 eV on average (0.7% of their mean size), and 99 levels to under 0.01 eV (0.3% of the gap). In 59 cases from across this kind, a search with three times the starts found an HSE06 state that was over 0.1 eV lower (4% of a typical gap) at 10 of 195 charges, by up to 0.85 eV, though at none in a Mo or W dichalcogenide.", "definitions": "A defect counts as named while its guests stay near their sites and no other atom leaves its own by most of a bond. Other defects of the same atoms, such as swaps, weren't searched in full. Charge transition levels are thermodynamic, between the lowest shapes and spins found at each charge, and include the weakly screened energy of charging a sheet in vacuum. Of the band gaps, only the screened hybrid's and G₀W₀'s have that energy too, so a level just beyond another method's edge (a negative depth) can be inside a free sheet's gap. The screened hybrid's depths can be a few tenths of an eV too large, as its gap is mostly wider than G₀W₀'s and lacks spin–orbit coupling. A substrate or a dielectric would narrow the gap, and make donors and acceptors shallower. A carrier spreads over the cell if its mean weight on the outer half of the atoms is over 60% of that on all. A charge that is only such a carrier isn't counted, and a method that doesn't hold a charge has no value for its levels. A defect that is positive at mid-gap acts as a donor, and one that is negative as an acceptor, while a neutral one may still be a deep trap. There two charges are given where a level lies within 0.1 eV, and a neutral defect's spread carrier counts as given up. The screening length is 2π times the in-plane polarisability. One-electron levels are Kohn–Sham eigenvalues above that method's valence band, aligned by the far atoms with no charge correction. They're among the ten bands on either side of the last filled one, less those that spread over the cell. Without spin or spin–orbit coupling each holds two electrons. HSE06's solid reservoirs have r²SCAN+rVV10's cells, which are scaled to its own minimum unless they hold layers, chains or molecules. In a limit that is rich in one of the host's elements, the monolayer sets the other's, and no further compound is considered. A method in which the monolayer is unstable against its elements has no such limits. Heights count from the bent sheet, and nearest atoms are in Å from the defect's middle, with z along the normal. Moments are Hirshfeld's. A small v is a vacancy.", "notes": ["In HSE06 and r²SCAN+rVV10 neutral C_i is metastable, since the same atoms are lower as another defect, which is described at the end. No barrier between them was calculated, and no other neutral value is of that form.", "In HSE06 the level to the charge +2 lies well inside the valence band, and isn't listed.", "In r²SCAN+rVV10 the level to the charge -1 lies well inside the conduction band, and isn't listed.", "In r²SCAN+rVV10 the level to the charge -2 lies well inside the conduction band, and isn't listed."], "host_values": {"lattice_constants_Å": {"HSE06": [3.285], "r²SCAN+rVV10": [3.297], "rev-vdW-DF2": [3.3]}, "bonds_in_HSE06_Å": {"W–S": [2.43]}, "band_gap_eV": {"HSE06": 1.38, "screened hybrid": 1.91, "r²SCAN+rVV10": 1.02, "rev-vdW-DF2": 1.01, "r²SCAN+rVV10 with spin–orbit coupling": 0.99}, "valence_band_from_the_vacuum_eV": {"HSE06": -5.89, "screened hybrid": -6.17, "r²SCAN+rVV10": -5.69, "rev-vdW-DF2": -5.74, "r²SCAN+rVV10 with spin–orbit coupling": -5.67}, "static_screening_length_in_r²SCAN+rVV10_Å": 41.2, "formation_energy_eV_per_formula_unit": {"HSE06": -2.58, "r²SCAN+rVV10": -2.39, "rev-vdW-DF2": -2.34}}, "formation_energy_when_neutral_eV": {"caution": "Some of these results are doubtful; see the notes after them.", "from graphite": {"HSE06": 4.21, "r²SCAN+rVV10": 4.11, "rev-vdW-DF2": 3.89}, "notes_on_the_results": {"caution": ["At the charge 0 the same atoms were 0.8 eV lower as another defect, in HSE06, which isn't counted."]}}, "energy_released_as_the_free_neutral_atom_joins_the_sheet_eV": {"HSE06": 3.48, "r²SCAN+rVV10": 3.6, "rev-vdW-DF2": 3.92}, "charge_with_the_Fermi_level_at_mid_gap": {"HSE06": "0", "screened hybrid": "0", "r²SCAN+rVV10": "0", "rev-vdW-DF2": "0"}, "charges_stable_within_the_gap": {"HSE06": [0], "screened hybrid": [0]}, "charge_transition_levels": [{"transition": "(+1/0)", "caution": "Some of these results are doubtful; see the notes after them.", "from_the_vacuum_eV": {"HSE06": -6.3, "screened hybrid": -6.3, "r²SCAN+rVV10": -6.27, "rev-vdW-DF2": -6.32, "r²SCAN+rVV10 with spin–orbit coupling": -6.26}, "above_the_valence_band_eV": {"HSE06": -0.42, "screened hybrid": -0.13, "r²SCAN+rVV10": -0.58, "rev-vdW-DF2": -0.58, "r²SCAN+rVV10 with spin–orbit coupling": -0.58}, "below_the_conduction_band_eV": {"HSE06": 1.79, "screened hybrid": 2.04, "r²SCAN+rVV10": 1.6, "rev-vdW-DF2": 1.59, "r²SCAN+rVV10 with spin–orbit coupling": 1.57}, "notes_on_the_results": {"caution": ["At the charge +1 the carrier is lower when spread over the cell in HSE06 and r²SCAN+rVV10, where a higher state that holds it is counted. At the charge +1 the same atoms were 1.0 eV lower as another defect, in r²SCAN+rVV10's rough search, which isn't counted. At the charge 0 the same atoms were 0.8 eV lower as another defect, in HSE06, which isn't counted."]}}], "agreement_of_the_methods": "HSE06, r²SCAN+rVV10 and rev-vdW-DF2 agree on the sign of the formation energy from the elements, and span 0.32 eV, or 8% of the largest. HSE06, screened hybrid, r²SCAN+rVV10 and rev-vdW-DF2 agree on its charge at mid-gap. From the vacuum, the 4 functionals' (+1/0) levels span 0.05 eV, or 4% of HSE06's gap.", "states": [{"charge": 1, "method": "HSE06", "net_spin_μB": 1, "structure": "One C lies in the sheet's middle plane, in a hollow, with 3 W at 2.02 (×2) and 2.27 Å and 2 S at 2.05 Å.", "largest_moments_μB": ["W 0.22", "W 0.22", "W 0.19", "C 0.11"], "Bader_charges_e": ["C -0.76"], "one_electron_levels_in_the_gap_eV": {"HSE06": ["0.68: down, empty, 59% on W, 29% on S, 12% on C"], "r²SCAN+rVV10 with spin–orbit coupling": ["0.22: empty"]}, "charge_correction_eV": 0.75, "nearest_atoms": ["C 0.00 0.00 0.00", "W 0.41 1.97 0.00", "W -1.51 -1.34 0.00", "S -1.24 0.71 -1.48", "S -1.24 0.71 1.48", "W 1.97 -1.14 0.00", "S 2.05 0.84 -1.52", "S 0.29 -2.20 -1.52", "S 2.05 0.84 1.52", "S 0.29 -2.20 1.52", "W -2.92 1.68 0.00"]}, {"charge": 0, "method": "HSE06", "net_spin_μB": 0, "structure": "One C lies in the sheet's middle plane, in a hollow, with 3 W at 2.06 Å.", "Bader_charges_e": ["C -0.74"], "one_electron_levels_in_the_gap_eV": {"HSE06": [], "r²SCAN+rVV10 with spin–orbit coupling": []}, "nearest_atoms": ["C 0.00 0.00 0.00", "W 1.79 -1.03 0.00", "W 0.00 2.06 0.00", "W -1.79 -1.03 0.00", "S 0.00 -1.96 1.51", "S 0.00 -1.96 -1.51", "S 1.70 0.98 -1.51", "S -1.70 0.98 1.51", "S -1.70 0.98 -1.51", "S 1.70 0.98 1.51"]}], "lowest_neutral_shapes_of_the_search": [{"method": "r²SCAN+rVV10, roughly, in the small cell", "above_the_lowest_eV": 0.0, "net_spin_μB": 0, "structure": "One C lies in the sheet's middle plane, in a hollow, with 3 W at 2.06 Å."}, {"method": "r²SCAN+rVV10, roughly, in the small cell", "above_the_lowest_eV": 0.94, "net_spin_μB": 0, "structure": "One C lies 0.58 Å from the sheet's middle plane, bridging two atoms, with 2 S at 1.74 and 2.13 Å and 3 W at 2.00, 2.04 and 2.86 Å. Of the host's atoms, these have drawn apart: S–W from 2.44 to 3.44 Å."}, {"method": "r²SCAN+rVV10, roughly, in the small cell", "above_the_lowest_eV": 1.52, "net_spin_μB": 0, "structure": "One C lies 0.86 Å from the sheet's middle plane, bridging two atoms, with 2 S at 1.74 and 1.81 Å and 3 W at 2.03, 2.48 and 2.85 Å. Of the host's atoms, these have drawn together: W–W from 3.30 to 2.86 Å and W–W from 3.30 to 2.87 Å. Of the host's atoms, these have drawn apart: S–W from 2.44 to 3.39 Å."}], "the_same_neutral_atoms_as_another_defect": {"lower_by_eV": {"HSE06": 0.84, "r²SCAN+rVV10": 0.84}, "method": "HSE06", "net_spin_μB": 0, "structure": "One S lies 0.96 Å outwards and 0.72 Å sideways from a site of S, with 1 C at 1.67 Å and 1 W at 2.58 Å. From it, that site's other neighbours are 2 W at 3.44 Å. One C lies 0.42 Å inwards and 0.21 Å sideways from a site of S, with 1 S at 1.67 Å and 3 W at 2.12 (×2) and 2.25 Å."}, "run_times": ["r²SCAN+rVV10 single point in our DFT code (48 atoms): 14 s on 4 vCPUs (AMD EPYC).", "r²SCAN+rVV10 rough relaxations of the search, up to eight in turn, in our DFT code, 21 runs (49 atoms): 37 to 2,184 s each on 4 vCPUs (AMD EPYC 9755).", "relaxations with a learned potential, and not DFT (49 atoms): 8 s on one shared H100.", "r²SCAN+rVV10 single point in our DFT code, 5 runs (108 to 109 atoms): 31 to 114 s each on 16 vCPUs (AMD EPYC, AMD EPYC 9755, Intel Xeon).", "r²SCAN+rVV10 relaxation in our DFT code, 15 runs (109 atoms): 53 to 282 s each on 16 vCPUs (AMD EPYC 9755, Intel Xeon 6975P-C).", "HSE06 single point in our DFT code (108 atoms): 100 s on 16 vCPUs (AMD EPYC).", "HSE06 relaxation in our DFT code, 8 runs (109 atoms): 11 to 26 s each on one H100.", "r²SCAN+rVV10 search for a lower electronic state in our DFT code, 4 runs (109 atoms): 337 to 558 s each on 16 vCPUs (AMD EPYC 9755).", "HSE06 search for a lower electronic state in our DFT code, 4 runs (109 atoms): 36 to 49 s each on one H100.", "screened hybrid single point in our DFT code (108 atoms): 735 s on 16 vCPUs (AMD EPYC).", "screened hybrid single point with a search for a lower electronic state in our DFT code, 3 runs (109 atoms): 31 to 78 s each on one H100.", "rev-vdW-DF2 single point in our DFT code (108 atoms): 43 s on 16 vCPUs (Intel Xeon).", "rev-vdW-DF2 relaxation with a search for a lower electronic state in our DFT code, 3 runs (109 atoms): 82 to 222 s each on 16 vCPUs (AMD EPYC 9755, Intel Xeon 6975P-C).", "r²SCAN+rVV10 spin–orbit single point in our DFT code (108 atoms): 14 s on one H100.", "r²SCAN+rVV10 spin–orbit single point with a search for a lower electronic state in our DFT code, 3 runs (109 atoms): 23 to 33 s each on one H100."]}